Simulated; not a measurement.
{"formula": "Rb3AcU2O9", "space_group": "P-3m1", "property": "relaxed structure and formation energy", "method": {"name": "r²SCAN", "program": "dft", "known_error": "On compounds of Pa to Cm in our tests, with or without rVV10, it missed over 50 measured formation enthalpies by 0.07 to 0.08 eV per atom and 147 volumes by 2.2% on average."}, "notes": ["A learned potential took the relaxation's first steps, and DFT finished it. No distortion of lower symmetry was looked for, except any that an order of spins or orbitals brings, so the crystal may be unstable against one.", "The values with spin–orbit coupling rest on a further run, with no atom moved. All the others leave it out. With Pa to Cm we haven't tested the coupling's effect on the formation energy against measurement, and it can differ much between functionals and between programs.", "The hull is built from a list of measured and predicted phases of these elements, in the same method. Most of those were relaxed by a learned potential and then loosely by DFT, which in a few left the potential's cell as it was.", "In our tests the cohesive energies of Th to Cm missed by up to 1 eV per atom.", "A label such as Rb1 counts that element's sites, in the structure's order.", "The formation energy is relative to bcc Rb, fcc Ac, α-U and O₂ molecules.", "Our list of phases has no other structure of this formula, so none was compared.", "Actinium and uranium have no stable isotopes, so this crystal is radioactive.", "Where empty 5f levels set the gap, that in r²SCAN can be far narrower than a hybrid functional's, and we haven't tested it against measurement.", "With spin–orbit coupling a gap in r²SCAN is usually too narrow, so it needn't be nearer the real one than the gap without."], "structure": {"cell": {"a": 6.281, "c": 7.731}, "sites": [["Rb", "1a", 0, 0, 0], ["Rb", "2d", "1/3", "2/3", 0.3333], ["Ac", "1b", 0, 0, 0.5], ["U", "2d", "1/3", "2/3", 0.8435], ["O", "3e", 0.5, 0, 0], ["O", "6i", 0.1818, 0.8182, 0.6918]], "relaxed_in": "r²SCAN", "before_relaxation": {"source": "a calculated one from the Alexandria database", "space_group": "P-3m1", "cell": {"a": 6.321, "c": 7.779}, "sites": [["Rb", "1a", 0, 0, 0], ["Rb", "2d", "1/3", "2/3", 0.3328], ["Ac", "1b", 0, 0, 0.5], ["U", "2d", "1/3", "2/3", 0.8433], ["O", "3e", 0.5, 0, 0], ["O", "6i", 0.1816, 0.8184, 0.6912]]}}, "values": {"formation_energy_eV_per_atom": -3.053, "energy_above_hull_meV_per_atom": 23, "cohesive_energy_eV_per_atom": 5.87, "band_gap_eV": 2.09, "gap_is_direct": false, "least_direct_gap_eV": 2.11, "density_g_per_cm3": 6.94, "volume_Å3_per_atom": 17.61, "magnetic_order": "none", "formation_energy_with_spin_orbit_eV_per_atom": -3.084, "band_gap_with_spin_orbit_eV": 1.48, "least_direct_gap_with_spin_orbit_eV": 1.5, "dimensions_of_bonding": 3, "is_polar": false, "nearest_neighbours_Å": {"U–O": 2.02, "Ac–O": 2.47, "Rb–O": 3.1}, "neighbours": {"Rb1": "12 O (6 at 3.10 and 6 at 3.14 Å) [RbO₁₂ cuboctahedron]", "Rb2": "12 O (9 at 3.15 and 3 at 3.22 Å) [RbO₁₂ cuboctahedron]", "Ac": "6 O at 2.47 Å [AcO₆ octahedron]", "U": "6 O (3 at 2.02 and 3 at 2.18 Å) [UO₆ octahedron]", "O1": "2 U at 2.18 Å (180° apart) and 4 Rb (2 at 3.14 and 2 at 3.15 Å)", "O2": "1 U at 2.02 Å, 1 Ac at 2.47 Å and 4 Rb (1 at 3.10, 2 at 3.15 and 1 at 3.22 Å)"}, "shortest_distances_of_other_pairs_Å": {"Rb–U": 3.79, "Rb–Ac": 3.85}, "lowest_mixture_of_other_formulas": [{"formula": "Rb2UO4", "space_group": "I4/mmm", "share_of_atoms": 0.7, "formation_energy_eV_per_atom": -2.842, "structure_is_from": "the Materials Project"}, {"formula": "Ac2UO6", "space_group": "Immm", "share_of_atoms": 0.3, "formation_energy_eV_per_atom": -3.62, "structure_is_by_analogy": true}], "energy_above_that_mixture_meV_per_atom": 23}, "notes_on_the_results": {"notes": ["Through its 6 O, Ac shares corners with 6 U. Through its 6 O, U shares corners with 3 Ac and 3 U (U–O–U 180°). That count leaves out Rb.", "No moments survive from a start with parallel spins.", "The band gap is indirect, from Γ to A. The least direct gap lies at Γ."]}, "run_times": {"relaxation_and_ground_state": ["The learned potential PET-OMat, first guess at the structure, which DFT may not use (15 atoms): 10 s on 4 vCPUs (AMD EPYC).", "r²SCAN single point, 3 runs (15 atoms): from 10 s (36 k-points) to 19 s (144 k-points) on 4 vCPUs (AMD EPYC), summing to 45 s.", "r²SCAN relaxation (15 atoms, 36 k-points, 6 steps): 67 s on 4 vCPUs (Intel Xeon).", "r²SCAN single point with band energies, 2 runs (15 atoms, 36 k-points): 18 s (bands at 51 k-points) and 28 s (bands at 17 k-points) on 4 vCPUs.", "r²SCAN+SOC single point with band energies, 2 runs (15 atoms, 36 k-points): 39 s (bands at 9 k-points) and 2.6 min (with a search for the band edges over many further k-points) on 16 vCPUs (Intel Xeon).", "Together these used 64 vCPU-minutes."]}}